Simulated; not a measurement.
{"formula": "Na2MgGeCl6", "space_group": "R3", "property": "effective masses", "method": {"name": "r²SCAN without spin–orbit coupling or phonons, as the bare bands' conductivity masses, averaged over each edge's carriers at 300 K", "program": "The DFT code and BoltzTraP2 26.3.1", "known_error": "We have no test on bands as narrow as its holes', whose masses depend strongly on the functional, and whose real carriers often hop as small polarons, while in our tests the electrons' masses of 12 semiconductors were 8% off HSE06's."}, "notes": ["A carrier's mass is the harmonic mean over directions.", "The distance to the next band is the least at one k-point, among the states within 0.1 eV of the edge.", "Coordinates of k are in the reciprocal axes of the conventional cell.", "The remaining notes are on the crystal's structure and ground state.", "The gap of a halide in r²SCAN is typically 25 to 35% too narrow, by our tests."], "values": {"electron_mass_mₑ": 1.1, "electron_masses_by_direction_mₑ": {"in the ab plane": 1.5, "along c": 0.7}, "electron_density_of_states_mass_mₑ": 2.4, "effective_density_of_conduction_states_at_300_K_per_cm3": 9.1e+19, "conduction_bottom_at": "zone-boundary point k = (0.5, 0, 0.5)", "distance_to_the_next_conduction_band_eV": 0.46, "hole_mass_mₑ": 6.4, "hole_masses_by_direction_mₑ": {"in the ab plane": 11, "along c": 3.5}, "hole_density_of_states_mass_mₑ": 13, "effective_density_of_valence_states_at_300_K_per_cm3": 1.2e+21, "valence_top_at": "near k = (0, 0.22, 1.44)", "distance_to_the_next_valence_band_eV": 0.97}, "structure": {"cell": {"a": 6.76, "c": 18.026}, "sites": [["Na", "3a", 0, 0, 0], ["Na", "3a", 0, 0, 0.4933], ["Mg", "3a", 0, 0, 0.6981], ["Ge", "3a", 0, 0, 0.2011], ["Cl", "9b", 0.0035, 0.3749, 0.4351], ["Cl", "9b", 0.0524, 0.6991, 0.2738]], "relaxed_in": "r²SCAN", "starting_structure": "a calculated one from the Alexandria database"}, "ground_state": {"method": "r²SCAN", "program": "dft", "energy_above_hull_meV_per_atom": 50, "magnetic_order": "none"}, "run_times": {"this_property": ["r²SCAN single point with band energies, 2 runs (10 atoms, 50 k-points): 11 s (bands at 1 k-point) and 20 s (bands at 40 k-points) on 4 vCPUs (Intel Xeon).", "r²SCAN single point with band energies, 4 runs (10 atoms, 50 k-points): from 12 s (bands at 292 k-points) to 27 s (bands at 320 k-points) on 16 vCPUs (Intel Xeon), summing to 76 s.", "BoltzTraP2, band interpolation and Boltzmann transport (10 atoms, 4 bands, 561 irreducible k-points): 5 s on 4 vCPUs (AMD EPYC).", "Together these used 23 vCPU-minutes."]}}